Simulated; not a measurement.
{"formula": "NaAuGe", "space_group": "Imm2", "property": "Seebeck coefficient against doping and temperature", "of": {"carriers": "holes"}, "method": {"name": "Boltzmann equation at a constant relaxation time, on HSE06's bands with spin–orbit coupling, as our own script fitted them to its levels and r²SCAN's", "program": "The DFT code and BoltzTraP2 26.3.1", "known_error": "In our tests on five undoped semimetals at 300 K, it had the wrong sign in two, and missed the measured coefficients by 8 to 79 μV/K, while it gave another, Fe₂VAl, a false gap of about 1 eV. In later tests with the DFT code on ScAs and WSi₂, whose bands overlap by over 1 eV, it had the right signs, and missed their small coefficients by up to 7 μV/K. Our only test on a doped crystal whose bands overlap by over 0.1 eV in r²SCAN was Cu₃SbSe₄, which is really a semiconductor, and there it missed measured coefficients by up to 370 μV/K."}, "notes": ["Each mass is that of one parabolic band with as many holes and the same conductivity or Seebeck coefficient. Those are of the holes alone, and count the undoped crystal's own among them.", "The values without an axis are for grains of all orientations side by side.", "While one sign of carrier conducts, the coefficient depends on how the relaxation time changes with energy, and not on its length. The second set of values has scattering in proportion to the density of states, which in doped crystals missed measurements by more, nearly always falling short, and sometimes had the wrong sign. Among undoped semimetals it had the measured sign in CoSi, NbP, NbAs, TaAs and ScAs, but on r²SCAN's bands not in Fe₂VAl.", "Doping only moves the Fermi level in the static crystal's bands, which is crude at 10²¹ per cm³. Phonon drag and polarons are left out, and whether the crystal can be so doped or so heated isn't calculated."], "caution": "Some of these results are doubtful; see the notes after them.", "structure": {"cell": {"a": 4.429, "b": 7.237, "c": 7.54}, "sites": [["Na", "2a", 0, 0, 0], ["Na", "2b", 0, 0.5, 0.1224], ["Au", "4d", 0, 0.2055, 0.4051], ["Ge", "4d", 0, 0.3239, 0.7286]], "relaxed_in": "r²SCAN", "starting_structure": "a measured one from the Crystallography Open Database"}, "values": {"seebeck_coefficient_microvolt_per_K": null}, "ground_state": {"method": "r²SCAN", "program": "dft", "energy_above_hull_meV_per_atom": 0, "magnetic_order": "none"}, "notes_on_the_results": {"notes": ["The interpolation misses further points by about 12 meV and puts a band edge 123 meV beyond every calculated level, which is more than our check allows. So the figures are only a guide, and aren't counted as this crystal's values.", "The bands are r²SCAN's, corrected by a fit to HSE06's own levels at 46 k-points. Near the edges the fit misses a point that is left out of it by about 7 meV, on average.", "The bands have an overlap of 3.74 eV, against an overlap of 3.26 eV in r²SCAN with spin–orbit coupling. A narrow gap or an overlap can change much with the method, and these results with it.", "Within 0.3 eV of their top, the valence bands have maxima at a point near k = (0.05, 0, 0.99) (2 valleys, in one spin–orbit branch) and at a point near k = (0.05, 0, 0.99) (2 valleys, in one spin–orbit branch, 0.07 eV lower). Here k is in the reciprocal axes of the conventional cell. Valleys with a barrier of under 15 meV between them count as one. Where the coupling parts the spins, a valley that is named for a point may lie beside it.", "BoltzTraP2 interpolated the bands from 844 k-points that symmetry leaves distinct, and misses further points in and around the overlap by about 12 meV.", "If the real crystal has a gap, even HSE06 may leave it too narrow or closed, since the structure was relaxed without one, which can move the bonds that set it.", "The undoped crystal's own electrons and holes change the coefficient by 10 μV/K or more up to 10²¹ per cm³ at 300 K, up to 10²¹ at 600 K and up to 10²¹ at 900 K, and the second set's often at heavier doping and lower temperature too. Those values hang on the overlap, and on giving electrons and holes the same relaxation time.", "The undoped values hang on the overlap, and the coefficient above all on the assumption that electrons and holes have the same relaxation time. At 300, 600 and 900 K the two sets disagree even in its sign, so the bands alone don't settle it.", "The highest power factor is sought among the dopings of 10¹⁷ to 10²¹ per cm³ that give the coefficient the carriers' own sign, and leave the Fermi level within 0.5 eV of the overlap. At 300, 600 and 900 K it is still rising at one of those limits. At 300, 600 and 900 K its coefficient is under 100 μV/K in size, so the carriers' own conduction of heat would leave a poor thermoelectric.", "The remaining notes are on the crystal's structure and ground state.", "Learned potentials relaxed some other structures of this formula and put them higher, and DFT didn't calculate them, so one may still be lower."]}, "run_times": {"this_property": ["r²SCAN+SOC single point with band energies, 11 runs (6 atoms, 500 k-points): from 14 s (bands at 12 k-points) to 30 s (bands at 131 k-points) on 16 vCPUs (AMD EPYC), summing to 4.1 min.", "Gaussian-process model of a hybrid's correction to the bands, 3 runs: 1 s each on 4 vCPUs (Intel Xeon), summing to 3 s.", "HSE06+SOC single point with band energies, 2 runs (6 atoms, 45 k-points, light settings): 59 s (bands at 19 k-points) and 67 s (bands at 15 k-points) on 16 vCPUs (AMD EPYC).", "BoltzTraP2, band interpolation and Boltzmann transport (6 atoms, 16 bands, 844 irreducible k-points): 36 s on 4 vCPUs (Intel Xeon).", "BoltzTraP2, band interpolation and search for valleys (6 atoms, 16 bands, 844 irreducible k-points): 24 s on 4 vCPUs (Intel Xeon).", "Together these used 1.7 vCPU-hours."]}}